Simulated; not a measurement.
{"formula": "Sc", "space_group": "P6_3/mmc", "property": "the elastic constants, and the bulk, shear and Young's moduli", "method": {"name": "small strains, starting from the crystal as relaxed in BLYP", "program": "our DFT code", "run_in": "BLYP", "as_run": ["Our DFT code strained the relaxed crystal, in BLYP."], "in_general": "The cell is strained slightly along each independent direction, its atoms are relaxed, and the elastic constants are read from the stresses, in the ground state's own method and magnetic order. The moduli are Hill's means for a dense polycrystal at 0 K. They say how a perfect crystal gives at first, and nothing of when it yields or breaks. Our DFT code, VASP or ABINIT gives the forces and stresses, and our own scripts fit the constants to them. Outside our DFT code they also relax the atoms, and they correct VASP's stress for its cutoff."}, "notes": ["Our DFT code strained the relaxed crystal, in BLYP."], "structure": {"cell": {"a": 3.341, "c": 5.169}, "sites": [["Sc", "2c", "1/3", "2/3", 0.25]], "relaxed_in": "BLYP", "starting_structure": "a measured one from the Crystallography Open Database"}, "values": {"bulk_modulus_in_GPa": 52, "shear_modulus_in_GPa": 30, "Young's_modulus_in_GPa": 76}, "notes_on_the_results": {"notes": ["Elastic constants in GPa (atoms relaxed under strains of about 2%, x along a and y in the plane of a and b): C₁₁ = 95.1, C₁₂ = 34.6, C₁₃ = 28.6, C₃₃ = 96.6, C₄₄ = 28.7.", "A polycrystal, by Hill's mean: bulk modulus 52.2 GPa, shear modulus 30.4 GPa, Young's modulus 76.5 GPa, Poisson's ratio 0.26."]}, "run_times": {"this_calculation": ["Our DFT code, BLYP relaxation in a fixed cell for the elastic constants, 2 runs (2 atoms, 9,216 k-points, 1 step): 3 s each on 4 vCPUs (AMD EPYC).", "Our DFT code, BLYP relaxation in a fixed cell for the elastic constants, 2 runs (2 atoms, 9,216 k-points, 3 steps): 17 to 20 s each on 16 vCPUs.", "Together these used 10 vCPU-minutes."]}}